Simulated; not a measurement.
{"formula": "Ba2ZrS4", "space_group": "I4/mmm", "property": "point defect", "of": {"defect": "interstitial Zr"}, "method": {"name": "r²SCAN+rVV10 supercell at one k-point, searched from several starting structures in PBEsol, corrected for its size, and set against HSE06's band edges", "program": "VASP 6.6.1, with our DFT code for the band edges and the permittivity, and pydefect 0.10.1 for the correction", "known_error": "This sort of defect wasn't checked systematically, but donors' levels deeper than 0.1 eV were 0.4 eV from measured ones on average, and anion vacancies' 0.6 eV; formation energies were 0.5 eV off for Schottky and Frenkel pairs, nearly all in halides, and a like calculation of neutral oxygen vacancies was 0.8 eV off."}, "notes": ["Charges from +4 to +2 were calculated, in a supercell of 56 atoms whose images lie 9.9 Å apart. There, at one mean-value k-point, away from Γ, VASP relaxed six defect structures with PBEsol, and then, with r²SCAN+rVV10, the best at each charge that the defect held. A relaxation stops, often at its first step in the second functional, once it is predicted to gain under 4 meV more in the first or 8 meV in the second, and that gain is counted. One that runs out of steps may have up to 50 meV left. The size correction (after Kumagai and Oba) uses a static permittivity of 17 to 47 by axis.", "Each charge's spin was chosen at a k-point that splits degenerate levels, and in PBEsol unless another came close there, so a higher one may be the true one. Only its likeliest places were calculated, so a lower one may have been missed. Only the nearest neighbours are listed, so longer bonds may be left out."], "caution": "Some of these results are doubtful; see the notes after them.", "structure": {"cell": {"a": 4.959, "c": 15.761}, "sites": [["Ba", "4e", 0, 0, 0.3582], ["Zr", "2a", 0, 0, 0], ["S", "4c", 0, 0.5, 0], ["S", "4e", 0, 0, 0.1636]], "relaxed_in": "r²SCAN+rVV10", "starting_structure": "a calculated one from the Materials Project"}, "values": {"stable_charges": null, "transition_levels": null, "formation_energy_with_fermi_level_at_valence_band_top_eV": null, "formation_energy_with_fermi_level_in_mid_gap_eV": null}, "ground_state": {"method": "r²SCAN+rVV10", "program": "our DFT code", "energy_above_hull_meV_per_atom": 0, "magnetic_order": "none"}, "notes_on_the_results": {"notes": ["The band edges are HSE06's, by our DFT code, 1.4 eV apart. Aligned by the mean electrostatic potential, HSE06's valence-band top lies 0.35 eV below r²SCAN+rVV10's, and its conduction-band bottom 0.12 eV above r²SCAN+rVV10's, whose gap is 0.89 eV with the supercell's settings. Unless it is said below, a deep level stays put while those edges move, so its depth changes by that edge's shift.", "The defect's levels aren't settled, since the perfect crystal itself gains by the distortion that the defect sets off.", "What follows is what came out all the same, and none of it is settled. Started from the distortion around one of the defect's states, the perfect supercell falls by 0.10 eV in PBEsol, and each state's energy may hold a gain of that kind. As the Fermi level rises through the gap, the defect's charge goes from +4 to +3, then +2, then +1, then 0. (+4/+3) is shallow: no deeper state of its electron was found, and a hydrogen-like model with a calculated band mass of 0.29 free-electron masses binds it by roughly 0.055 eV. (+3/+2) is shallow: no deeper state of its electron was found, and a hydrogen-like model with a calculated band mass of 0.29 free-electron masses binds it by roughly 0.031 eV. (+2/+1) is shallow: no deeper state of its electron was found, and a hydrogen-like model with a calculated band mass of 0.29 free-electron masses binds it by roughly 0.014 eV. (+1/0) is shallow: no deeper state of its electron was found, and a hydrogen-like model with a calculated band mass of 0.29 free-electron masses binds it by under 0.01 eV.", "At a charge of +4, it has 5 S at 2.41 to 2.78 Å, and 4 S atoms have moved 0.6 to 0.7 Å towards it.", "Formation energy, not settled: −3.00 eV with the Fermi level in mid-gap (−5.71 eV at the valence-band top and −0.39 eV at the conduction-band bottom), under the conditions of growth that favour the defect most, with a chemical potential, counted from the element at 0 K, of −1.82 eV for Zr, in equilibrium with solid Ba₃Zr₂S₆ (structure by analogy). Under the conditions that favour it least, it costs 3.74 eV more. Where the energy is below zero, the defect would form until it had moved the Fermi level.", "Where Zr has a partly filled d or f shell, its levels are less sure, since r²SCAN misplaces such a shell. No run was made at a charge of +1 and 0, so a deeper state there isn't ruled out. No run was made at a negative charge, since the search stops where PBEsol shows no level of the defect's own for more electrons, so such a state isn't ruled out.", "The remaining notes are on the crystal's structure and ground state.", "At its size, the gap in r²SCAN+rVV10 is typically 20 to 40% too narrow, by our tests, and can be under half the real one."]}, "run_times": {"this_property": ["Our DFT code, r²SCAN single point, 2 runs (7 atoms): 6 s (75 k-points) and 11 s (243 k-points) on 4 vCPUs (AMD EPYC).", "Our DFT code, r²SCAN single point with band energies, 3 runs (7 atoms, 147 k-points): from 7 s (bands at 4 k-points) to 12 s (bands at 66 k-points) on 4 vCPUs (AMD EPYC), summing to 28 s.", "Our DFT code, HSE06 single point with band energies (7 atoms, 72 k-points, bands at 1 k-point): 32 s on 16 vCPUs (AMD EPYC).", "Our DFT code, r²SCAN DFPT Γ-point phonons, permittivity and Born charges with their ground state (7 atoms, 147 k-points, 1,176-point k-mesh for the density and further k-points of its own for the field's response): 52 s on 16 vCPUs (AMD EPYC).", "Our DFT code, r²SCAN DFPT Γ-point phonons with their ground state (7 atoms, 512 k-points): 44 s on 16 vCPUs (AMD EPYC).", "pydefect, finite-size charge corrections, 8 runs: 2 to 3 s each on 4 vCPUs (AMD EPYC), summing to 22 s.", "Its runs, timed or not, include those on the perfect crystal, and any on an element, but not those behind its hull of competing phases."]}}